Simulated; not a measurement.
{"material": "amorphous SiO₂/largely crystalline HfO₂ with an oxide layer of 75% Pb and 25% Th", "family": "dipole layers between amorphous silica and largely crystalline hafnia", "design": {"dopant": "Pb", "codopant": "Th", "share": 25}, "added_cations_1e14_per_cm2": {"Pb": 5.44, "Th": 1.81}, "method": "Learned potentials made this structure. NEP89 quenched the two films, and PET-MAD relaxed them, and then, with every mass set to 25 u, melted the middle of the stack at 5000 K, held it at 3200 K for 4.5 ps, cooled it to 1400 K in 9 ps and then to 100 K, and relaxed it. r²SCAN at 500 eV (PAW, Γ point, dipole correction) then relaxed it for up to 12 steps, towards 0.12 eV/Å. Atoms tagged 0 stayed where the potentials put them, and those tagged 2 moved as one body. The undoped stacks' and crystalline oxides' values were calculated beforehand in the DFT code, with the same PAW files. A threshold shift is the vacuum step of a blank, which is the same stack with a layer of HfO₂, less this stack's.", "check_against_measurements": "This method missed its check: for six elements, differences between mean shifts were 0.32 V off, where 0.25 was allowed and predicting no change gives 0.44. That supports a large change's direction, and not its size. The other quantities are unchecked. No measured shift was compared for Pb. No measured shift was compared for Th.", "limits": "There is no silicon channel, gate metal or fixed charge, and the layer was put at the interface by hand. The potentials have no explicit long-range electrostatics. PET-MAD's energies favour large dipoles more than r²SCAN's do, so it probably exaggerates differences between layers. The slab's free faces can set its gap. The melt's height is fixed by an assumed volume for each oxide, which the added thickness mostly repeats.", "note": "This is one small glass. Its step scatters from glass to glass by 0.6 to 1.2 V, depending on the layer, so only the mean of many is a prediction. A state's shares are as the DFT code divides it among the atoms, and another division would give other shares.", "zero_of_the_shifts": "The blank only adds HfO₂ to HfO₂, which should shift nothing, yet its vacuum step lies 0.26 ± 0.05 V from that of the stack with no layer, for an unknown cause. So the zero of these shifts is unsure by about that much, and those from the blank were mostly more negative than the measured ones.", "threshold_shift_of_all_cells_V": {"mean": -0.705, "standard_error": 0.078, "cells": 128, "mean_from_the_stack_with_no_layer": -0.44}, "r2SCAN": {"vacuum_step_hafnia_less_silica_eV": 0.923, "slab_gap_eV": 1.5, "highest_filled_state_shares": {"Si": 0.0, "O": 0.82, "Hf": 0.03, "Th": 0.01, "Pb": 0.14}, "lowest_empty_state_shares": {"Si": 0.5, "O": 0.48, "Hf": 0.0, "Th": 0.0, "Pb": 0.02}, "threshold_shift_V": -2.84, "largest_force_left_eV_per_angstrom": 0.117, "dopants": {"Pb": {"effective_coordination_number": 3.38, "oxygen_bond_angstrom": 2.366, "share_of_its_oxygens_on_Si": 0.48, "share_of_its_oxygens_on_Hf": 0.65}, "Th": {"effective_coordination_number": 6.14, "oxygen_bond_angstrom": 2.359, "share_of_its_oxygens_on_Si": 0.14, "share_of_its_oxygens_on_Hf": 0.93}}, "Si_O_Si_bridges": 41, "oxygens_on_one_Si": 13, "O_O_bonds": 0}, "structure_from_the_learned_potentials": {"cell_angstrom": [10.5, 10.5, 30.0], "elements": "Si Si O O Si O Si O O O O O Si O O O Si O O O O Si O O Si O O O O O Si O O O O O O Si O O Si O O O Si O O O O O O Si O Si O O O Si O Si Si O Si Si Si Si Si O Si O Si O O O O Hf O Hf O O Hf O O Hf Hf Hf O Hf Hf O Hf O O O O O O O O Hf Hf O O O Hf Hf O Hf O O O O O Hf O O Hf Hf O O O Hf O O O O O Hf O O O Hf Hf O O O O Hf Hf Hf O O O O O Th O O Pb Th Pb O Pb O Pb O O O Pb Pb O O", "tags": "111011001010100101001111001110011000111011100111001000000111101000000110222122221111121121111222212122212212221121122211112111211122212211212121111111111111111111", "positions_angstrom": [[8.908, 7.096, 11.706], [0.783, 5.091, 11.429], [9.372, 7.666, 10.231], [8.092, 8.083, 7.935], [0.25, 2.995, 9.238], [8.644, 8.027, 12.941], [3.524, 4.917, 7.96], [3.116, 3.634, 7.016], [3.886, 0.485, 11.026], [4.098, 6.416, 5.469], [4.044, 3.251, 11.445], [0.769, 2.7, 6.04], [1.66, 0.738, 15.995], [2.774, 8.664, 6.439], [2.64, 6.227, 7.602], [7.681, 1.48, 9.857], [5.498, 5.743, 6.101], [0.543, 4.445, 9.929], [1.29, 6.825, 5.513], [4.812, 10.078, 6.033], [3.401, 8.385, 10.736], [4.468, 4.669, 10.727], [9.987, 5.895, 12.039], [3.111, 7.551, 13.369], [6.309, 0.128, 6.227], [5.06, 5.32, 7.607], [6.656, 5.528, 17.61], [4.346, 6.01, 11.631], [3.405, 4.691, 9.526], [6.863, 2.955, 7.67], [2.055, 2.389, 6.996], [5.175, 1.962, 9.457], [0.784, 10.095, 16.73], [10.346, 6.828, 7.854], [1.585, 2.335, 8.554], [8.13, 5.674, 8.948], [1.193, 0.772, 14.432], [5.844, 2.098, 13.739], [5.996, 1.786, 12.1], [6.619, 6.899, 6.045], [8.682, 2.152, 10.979], [10.205, 1.976, 10.354], [5.972, 4.554, 10.193], [3.594, 10.123, 8.468], [2.75, 7.057, 6.208], [7.522, 6.223, 11.419], [8.353, 3.756, 10.838], [6.616, 0.852, 14.475], [6.418, 1.572, 5.468], [9.166, 7.465, 5.613], [8.751, 1.616, 12.452], [3.431, 10.082, 6.861], [10.021, 4.987, 6.102], [7.791, 7.989, 6.328], [2.642, 0.963, 6.498], [6.151, 4.342, 5.494], [6.517, 0.387, 7.812], [3.12, 7.067, 11.839], [1.2, 2.245, 16.518], [3.625, 9.777, 10.03], [4.835, 1.888, 11.027], [9.66, 3.036, 8.023], [7.514, 5.022, 10.322], [9.029, 7.041, 8.774], [10.364, 6.546, 6.243], [6.956, 3.012, 6.037], [6.589, 1.735, 8.697], [8.534, 3.008, 5.64], [9.867, 3.431, 6.448], [1.815, 6.371, 11.246], [2.991, 6.792, 14.91], [7.341, 9.453, 5.774], [5.933, 7.42, 24.526], [8.325, 9.169, 22.519], [3.125, 0.419, 24.474], [5.12, 0.275, 15.791], [5.604, 2.17, 22.715], [9.742, 0.416, 23.004], [5.932, 0.42, 24.526], [3.076, 9.171, 22.517], [10.408, 5.648, 20.12], [9.08, 4.414, 17.238], [1.684, 4.51, 20.334], [1.944, 2.264, 20.337], [3.484, 9.264, 20.243], [7.077, 9.169, 24.104], [4.123, 7.379, 20.847], [8.787, 2.101, 20.296], [4.491, 7.42, 23.0], [1.838, 0.219, 20.46], [0.902, 8.155, 17.304], [0.344, 6.348, 18.306], [0.229, 2.444, 19.293], [5.604, 5.669, 22.714], [3.075, 2.171, 22.517], [0.683, 0.416, 24.53], [3.075, 5.673, 22.517], [4.322, 1.737, 14.183], [8.373, 3.92, 24.478], [3.42, 5.48, 20.337], [1.829, 5.667, 24.104], [5.932, 3.921, 24.528], [0.354, 9.168, 22.716], [7.188, 0.438, 20.02], [7.078, 5.669, 24.105], [1.828, 2.167, 24.104], [6.285, 0.376, 17.424], [7.078, 2.168, 24.105], [0.683, 3.918, 24.532], [3.124, 3.919, 24.473], [1.847, 8.493, 19.209], [5.374, 8.868, 15.525], [8.325, 2.171, 22.52], [9.928, 2.611, 17.294], [2.574, 7.79, 16.157], [3.125, 7.42, 24.476], [9.741, 7.417, 23.005], [4.492, 3.92, 23.0], [4.451, 0.449, 20.843], [3.205, 2.399, 18.899], [9.535, 3.931, 20.931], [8.596, 6.478, 17.432], [0.353, 5.667, 22.718], [5.61, 2.988, 17.033], [8.789, 1.304, 18.253], [4.456, 6.217, 15.341], [0.352, 2.168, 22.72], [0.294, 9.311, 20.315], [4.449, 3.905, 20.856], [9.71, 9.076, 18.666], [0.685, 7.417, 24.529], [1.83, 9.166, 24.104], [9.741, 3.917, 23.005], [3.847, 5.683, 18.412], [8.374, 7.42, 24.479], [8.374, 0.418, 24.477], [7.34, 8.137, 17.706], [7.842, 10.011, 18.436], [4.492, 0.421, 23.002], [7.172, 3.954, 16.112], [5.603, 9.17, 22.714], [9.722, 0.412, 20.932], [8.325, 5.672, 22.52], [8.635, 2.45, 15.732], [9.957, 7.367, 16.129], [5.431, 1.796, 19.242], [1.165, 4.019, 12.53], [3.231, 0.541, 16.335], [6.556, 7.145, 13.947], [5.093, 7.393, 17.324], [3.469, 3.867, 16.822], [6.4, 3.525, 14.237], [10.237, 5.44, 14.615], [10.394, 7.443, 20.976], [8.919, 0.488, 14.338], [7.709, 5.856, 15.387], [4.563, 9.111, 18.631], [7.135, 3.153, 19.766], [6.711, 5.347, 20.122], [1.945, 1.901, 12.748], [1.923, 5.622, 14.794], [8.592, 6.105, 19.429]]}, "structure_after_r2SCAN": {"cell_angstrom": [10.5, 10.5, 30.0], "elements": "Si Si O O Si O Si O O O O O Si O O O Si O O O O Si O O Si O O O O O Si O O O O O O Si O O Si O O O Si O O O O O O Si O Si O O O Si O Si Si O Si Si Si Si Si O Si O Si O O O O Hf O Hf O O Hf O O Hf Hf Hf O Hf Hf O Hf O O O O O O O O Hf Hf O O O Hf Hf O Hf O O O O O Hf O O Hf Hf O O O Hf O O O O O Hf O O O Hf Hf O O O O Hf Hf Hf O O O O O Th O O Pb Th Pb O Pb O Pb O O O Pb Pb O O", "tags": "111011001010100101001111001110011000111011100111001000000111101000000110222122221111121121111222212122212212221121122211112111211122212211212121111111111111111111", "positions_angstrom": [[8.882, 7.096, 11.697], [0.755, 5.085, 11.377], [9.356, 7.679, 10.218], [8.092, 8.083, 7.935], [0.244, 2.996, 9.24], [8.621, 8.028, 12.922], [3.524, 4.917, 7.96], [3.116, 3.634, 7.016], [3.867, 0.487, 10.973], [4.098, 6.416, 5.469], [4.007, 3.256, 11.411], [0.769, 2.7, 6.04], [1.346, 0.778, 15.862], [2.774, 8.664, 6.439], [2.64, 6.227, 7.602], [7.681, 1.469, 9.833], [5.498, 5.743, 6.101], [0.501, 4.47, 9.858], [1.29, 6.825, 5.513], [4.812, 10.078, 6.033], [3.352, 8.384, 10.665], [4.432, 4.684, 10.738], [9.947, 5.871, 11.974], [2.933, 7.666, 13.257], [6.309, 0.128, 6.227], [5.06, 5.32, 7.607], [6.316, 5.582, 17.424], [4.265, 6.025, 11.631], [3.391, 4.699, 9.515], [6.863, 2.955, 7.67], [2.055, 2.389, 6.996], [5.15, 1.974, 9.404], [0.5, 10.133, 16.614], [10.346, 6.828, 7.854], [1.585, 2.335, 8.554], [8.13, 5.674, 8.948], [0.869, 0.774, 14.299], [5.644, 2.097, 13.636], [5.956, 1.765, 12.018], [6.619, 6.899, 6.045], [8.657, 2.148, 10.976], [10.184, 1.983, 10.349], [5.933, 4.592, 10.182], [3.594, 10.123, 8.468], [2.75, 7.057, 6.208], [7.491, 6.24, 11.391], [8.305, 3.747, 10.822], [6.372, 0.865, 14.414], [6.418, 1.572, 5.468], [9.166, 7.465, 5.613], [8.692, 1.574, 12.423], [3.431, 10.082, 6.861], [10.021, 4.987, 6.102], [7.791, 7.989, 6.328], [2.642, 0.963, 6.498], [6.151, 4.342, 5.494], [6.517, 0.387, 7.812], [3.024, 7.082, 11.775], [0.857, 2.282, 16.352], [3.601, 9.777, 10.014], [4.788, 1.906, 10.972], [9.66, 3.036, 8.023], [7.486, 5.03, 10.32], [9.029, 7.041, 8.774], [10.364, 6.546, 6.243], [6.956, 3.012, 6.037], [6.589, 1.735, 8.697], [8.534, 3.008, 5.64], [9.867, 3.431, 6.448], [1.755, 6.378, 11.136], [2.731, 6.865, 14.77], [7.341, 9.453, 5.774], [5.488, 7.463, 24.313], [7.88, 9.212, 22.306], [2.68, 0.462, 24.261], [4.821, 0.27, 15.644], [5.159, 2.213, 22.502], [9.297, 0.459, 22.791], [5.487, 0.464, 24.314], [2.631, 9.214, 22.304], [10.041, 5.685, 19.946], [8.739, 4.478, 17.086], [1.305, 4.542, 20.149], [1.576, 2.3, 20.157], [3.091, 9.303, 20.038], [6.632, 9.212, 23.891], [3.733, 7.414, 20.632], [8.398, 2.156, 20.105], [4.046, 7.463, 22.787], [1.439, 0.268, 20.222], [0.59, 8.178, 17.164], [0.019, 6.376, 18.134], [-0.148, 2.506, 19.122], [5.159, 5.712, 22.501], [2.63, 2.214, 22.304], [0.238, 0.46, 24.317], [2.63, 5.716, 22.304], [4.087, 1.695, 13.944], [7.928, 3.964, 24.265], [3.029, 5.518, 20.136], [1.384, 5.71, 23.892], [5.487, 3.964, 24.315], [-0.092, 9.212, 22.504], [6.798, 0.515, 19.84], [6.633, 5.712, 23.892], [1.383, 2.211, 23.891], [5.922, 0.416, 17.287], [6.632, 2.212, 23.892], [0.238, 3.961, 24.319], [2.679, 3.963, 24.26], [1.465, 8.504, 19.054], [5.094, 8.882, 15.361], [7.88, 2.214, 22.307], [9.598, 2.68, 17.151], [2.282, 7.835, 16.021], [2.68, 7.463, 24.263], [9.296, 7.46, 22.792], [4.047, 3.964, 22.787], [4.02, 0.518, 20.629], [2.813, 2.46, 18.685], [9.118, 3.989, 20.725], [8.248, 6.56, 17.295], [-0.092, 5.711, 22.505], [5.268, 3.037, 16.847], [8.434, 1.343, 18.051], [4.191, 6.264, 15.175], [-0.093, 2.211, 22.506], [-0.098, 9.354, 20.138], [4.058, 3.944, 20.634], [9.351, 9.098, 18.469], [0.24, 7.461, 24.316], [1.384, 9.21, 23.89], [9.296, 3.96, 22.792], [3.454, 5.698, 18.21], [7.929, 7.463, 24.266], [7.929, 0.461, 24.264], [6.976, 8.189, 17.534], [7.483, 10.073, 18.282], [4.047, 0.464, 22.788], [6.843, 4.012, 15.983], [5.158, 9.214, 22.501], [9.313, 0.444, 20.713], [7.88, 5.715, 22.306], [8.327, 2.512, 15.574], [9.641, 7.414, 15.974], [5.042, 1.861, 19.088], [1.193, 3.971, 12.392], [2.928, 0.623, 16.146], [6.314, 7.274, 13.851], [4.774, 7.39, 17.204], [3.112, 3.882, 16.668], [6.112, 3.557, 14.097], [9.936, 5.516, 14.583], [9.982, 7.485, 20.776], [8.729, 0.502, 14.343], [7.398, 5.919, 15.22], [4.16, 9.163, 18.423], [6.758, 3.224, 19.561], [6.384, 5.397, 20.046], [1.849, 1.823, 12.686], [1.636, 5.738, 14.562], [8.234, 6.174, 19.26]]}, "run_times": ["melt and quench of 2 cells with the learned potential PET-MAD, 64 runs (162 atoms): 2,107 to 6,017 s each on 4 vCPUs (AMD EPYC, Intel Xeon).", "r²SCAN relaxation, 128 runs (162 atoms): 150 to 1,161 s each on 16 vCPUs (AMD EPYC, Intel Xeon).", "HSE06 single point, 4 runs (162 atoms): 513 to 1,019 s each on 16 vCPUs (AMD EPYC, Intel Xeon)."]}